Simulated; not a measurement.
{"formula": "Sr2MgTe3", "space_group": "Pnma", "property": "Bader charges", "method": {"name": "r²SCAN+rVV10, with Bader's analysis of the density", "program": "our DFT code", "known_error": "In our tests on over 100 crystals, our DFT code's and VASP's mean charges of an element differed by 0.01 e in the median, and by about 0.3 e at most, in perchlorates, where our DFT code's match a calculation with all the electrons."}, "notes": ["Sites are numbered by element in the order of the structure's list, and are given only where an element's atoms differ by 0.05 e or more.", "A Bader charge is not an oxidation state: in a salt it's usually smaller, and in an alloy it also counts how the atoms share the space.", "Our own script averages the atoms' charges, and gives any maximum of the density on a bond between two like atoms of a non-metal or metalloid to those atoms.", "The values leave out spin–orbit coupling.", "The remaining notes are on the crystal's structure and ground state.", "The gap in r²SCAN+rVV10 is typically 20 to 30% too narrow, by our tests.", "With spin–orbit coupling a gap in r²SCAN+rVV10 is usually too narrow, so it needn't be nearer the real one than the gap without."], "caution": "The crystal's structure or ground state is in some doubt; see the notes after the results.", "structure": {"cell": {"a": 9.527, "b": 4.583, "c": 18.557}, "sites": [["Sr", "4c", 0.0719, 0.25, 0.2148], ["Sr", "4c", 0.2389, 0.25, 0.9616], ["Mg", "4c", 0.1239, 0.25, 0.6344], ["Te", "4c", 0.0213, 0.25, 0.4042], ["Te", "4c", 0.1923, 0.25, 0.7785], ["Te", "4c", 0.3849, 0.25, 0.5725]], "relaxed_in": "r²SCAN+rVV10", "starting_structure": "a calculated one from the Alexandria database"}, "values": {"mean_charges_e": {"Sr": 1.5, "Mg": 1.6, "Te": -1.54}, "charges_of_unlike_sites_e": {"Te1": -1.57, "Te2": -1.52, "Te3": -1.52}, "mean_basin_volumes_Å3": {"Sr": 21.1, "Mg": 7.0, "Te": 51.1}}, "ground_state": {"method": "r²SCAN+rVV10", "program": "our DFT code", "energy_above_hull_meV_per_atom": 59, "magnetic_order": "none"}, "notes_on_the_results": {"notes": ["The remaining notes are on the crystal's structure and ground state.", "The ground state's band edges weren't searched for again with spin–orbit coupling, so its gap with that may be too wide."]}, "run_times": {"this_property": ["Our DFT code, r²SCAN+rVV10 single point with Bader charges (24 atoms, 60 k-points): 25 s on 16 vCPUs (AMD EPYC)."]}}